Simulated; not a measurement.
{"formula": "CePS", "space_group": "Pnma", "property": "Bader charges", "method": {"name": "r²SCAN, with Bader's analysis of the density", "program": "our DFT code", "known_error": "In our tests on over 100 crystals, our DFT code's and VASP's mean charges of an element differed by 0.01 e in the median, and by about 0.3 e at most, in perchlorates, where our DFT code's match a calculation with all the electrons."}, "notes": ["A Bader charge is not an oxidation state: in a salt it's usually smaller, and in an alloy it also counts how the atoms share the space.", "Our own script averages the atoms' charges, and gives any maximum of the density on a bond between two like atoms of a non-metal or metalloid to those atoms.", "Electrons between the atoms, as in an electride, count as an atom's unless the density has a maximum there.", "The remaining notes are on the crystal's structure and ground state.", "r²SCAN leaves the 4f electron of trivalent Ce at the Fermi level, which can make an insulator a metal. A partly filled 4f shell has several states in r²SCAN, and a calculation can end in one that is up to 0.1 eV per atom above the lowest.", "r²SCAN can give a metal moments that are too large, or that the real one lacks, and can choose the wrong order."], "caution": "The crystal's structure or ground state is in some doubt; see the notes after the results.", "structure": {"cell": {"a": 5.634, "b": 5.562, "c": 17.093}, "sites": [["Ce", "4c", 0.016, 0.25, 0.1372], ["Ce", "4c", 0.4821, 0.25, 0.8515], ["P", "8d", 0.1922, 0.0471, 0.5027], ["S", "4c", 0.0133, 0.25, 0.3118], ["S", "4c", 0.4865, 0.25, 0.6805]], "relaxed_in": "r²SCAN", "starting_structure": "a calculated one from the Materials Project"}, "values": {"mean_charges_e": {"Ce": 1.8, "P": -0.55, "S": -1.25}, "mean_basin_volumes_Å3": {"Ce": 19.4, "P": 22.1, "S": 25.5}}, "ground_state": {"method": "r²SCAN", "program": "our DFT code", "energy_above_hull_meV_per_atom": 0, "magnetic_order": "ferromagnetic", "kind_of_order_is_decided_in_this_method": false}, "notes_on_the_results": {"notes": ["The remaining notes are on the crystal's structure and ground state.", "The magnetic order is undecided, since the lowest states are too close to rank with confidence.", "The ground state's bands, in r²SCAN, touch or overlap only slightly, and that functional can close a real gap."]}, "run_times": {"this_property": ["Our DFT code, r²SCAN single point with Bader charges (24 atoms, 168 k-points, spin-polarised): 3.3 min on 16 vCPUs (AMD EPYC)."]}}